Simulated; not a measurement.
{"material": "amorphous Ge₂₂Se₆₃S₁₅", "family": "selector and phase-change alloys", "design": {"base": "Se", "second": "Ge", "second_percent": 22, "third": "S", "third_percent": 15, "fourth": null, "fourth_percent": 0}, "nominal_atomic_percent": {"Ge": 22.0, "S": 15.0, "Se": 63.0}, "method": "One cell of this glass, which learned potentials quenched from the melt and DFT then relaxed. One cell's values scatter about the glass's. The melts were cooled under a load, which was chosen to bring six trial glasses near their measured densities. So fast a quench leaves more disorder than a real glass has, and the composition may really crystallise or unmix. VASP then calculated the cells in r²SCAN+rVV10 at one k-point, without spin. A cell counts as relaxed if no force is over 0.15 eV/Å. A learned potential proposes how the ions follow a strain or a field, and directions in which it slides are pinned. That can leave one cell's modulus a fifth too high. The moduli are Voigt's averages, an upper bound. Neighbours are counted within 0.4 Å of the sum of their covalent radii but not across four-membered rings, and their means are over the atoms. The mean bond length averages each kind of bond's median. The formation energy is from the elements' crystals and molecules, whose runs had their own cutoff and k-meshes, with no correction. The electrons' responses are plain r²SCAN's. The spectrum is of independent electrons on a finer mesh, with the empty bands raised by HSE06's shift. Tauc's line is fitted where α is 100,000 to 400,000 per cm. The index is at 1550 nm, from that spectrum alone. The index leaves out the defects' absorption, below the Tauc gap or under 0.25 eV in r²SCAN. A nearly gapless cell's index can be a fifth from the others'.", "check_against_measurements": {"summary": "Against measurements on chalcogenide films and glasses, this method's mean error, and its root-mean-square error in a change, were: density 3% low and 4% (32 cases, and 1 with no value); Young's modulus 14% low and 20% (32 cases); index 7% high and 11% (18 cases); dielectric constant κ 4% high and 24% (8 cases, and 2 with no value); Tauc gap 22% low and 29% (27 cases). Over amorphous materials of all sorts, they were 1% high and 2% for 50 bond lengths, and 1% high and 13% for 53 coordination numbers. Between like materials the Tauc gap did no better than predicting no change. There were too few cases to judge dielectric constant κ. No formation energy or thermal conductivity was compared.", "properties": {"density": {"bar": "met", "least_change_taken_as_resolved": "10%"}, "Young's modulus": {"bar": "missed, with an error in a change of 20%, against a bar of 13% and 44% for predicting no change", "least_change_taken_as_resolved": "22%"}, "refractive index": {"bar": "missed, with an error in a change of 11%, against a bar of 3.5% and 22% for predicting no change", "least_change_taken_as_resolved": "13%"}, "mean bond length": {"bar": "missed, with an error in a change of 2.7% among films, against a bar of 2% and 22% for predicting no change", "least_change_taken_as_resolved": "4%"}, "mean coordination number": {"bar": "missed, with an error in a change of 13% (15% among films), against a bar of 10% and 69% for predicting no change", "least_change_taken_as_resolved": "17%"}}, "failed": {"Tauc gap, between like materials": "an error in a change of 29%, against a bar of 9% and 24% for predicting no change"}}, "atoms_in_the_cell": {"Ge": 22, "S": 15, "Se": 63}, "density_g_per_cm3": 3.813, "youngs_modulus_gpa": 11.938, "mean_coordination": 2.44, "mean_bond_length_angstrom": 2.34, "formation_energy_ev_per_atom": -0.125, "static_dielectric_constant": 6.622, "refractive_index": 2.328, "tauc_gap_ev": 2.015, "bulk_modulus_gpa": 9.294, "shear_modulus_gpa": 4.642, "electronic_dielectric_constant": 5.427, "hse06_gap_between_levels_at_gamma_ev": 2.187, "failures": [], "structure_from_the_learned_potential": {"cubic_cell_side_angstrom": 14.541, "positions_angstrom": {"Ge": [[11.268, 2.097, 10.742], [7.948, 4.878, 4.006], [14.506, 2.41, 2.64], [0.84, 14.228, 9.0], [5.166, 12.655, 13.787], [8.832, 2.972, 12.852], [5.537, 3.09, 13.804], [10.479, 4.51, 6.552], [2.172, 2.268, 7.869], [10.562, 9.346, 1.725], [10.281, 7.16, 8.671], [12.797, 7.382, 6.414], [11.167, 10.266, 7.393], [11.928, 0.082, 2.98], [0.131, 9.529, 0.242], [7.619, 7.744, 1.969], [2.444, 10.834, 12.562], [6.529, 13.53, 7.701], [5.302, 10.812, 7.33], [5.459, 6.433, 4.491], [1.064, 6.624, 12.899], [3.025, 4.33, 0.299]], "S": [[9.811, 1.1, 12.116], [12.828, 9.582, 6.06], [9.53, 8.756, 7.31], [12.501, 6.878, 8.551], [12.986, 12.984, 4.1], [13.021, 8.989, 13.359], [5.638, 13.445, 1.29], [2.969, 12.568, 11.246], [8.767, 9.357, 3.043], [14.537, 0.908, 0.983], [11.448, 11.343, 1.29], [1.034, 12.034, 8.512], [7.443, 11.491, 7.513], [3.305, 9.936, 4.415], [9.151, 5.32, 8.168]], "Se": [[13.526, 1.648, 11.328], [0.235, 4.53, 6.32], [5.449, 9.972, 5.13], [1.898, 9.768, 6.043], [9.409, 14.128, 0.788], [7.599, 2.474, 0.248], [0.974, 11.967, 6.279], [0.831, 11.674, 14.108], [12.107, 3.072, 7.541], [4.375, 12.249, 2.639], [0.358, 0.917, 7.033], [1.936, 14.442, 4.322], [5.933, 2.324, 7.32], [7.583, 8.403, 14.247], [14.477, 4.772, 2.188], [7.534, 14.471, 9.603], [5.646, 2.44, 11.533], [2.21, 13.126, 2.402], [5.691, 4.186, 3.68], [1.158, 4.324, 8.501], [7.418, 3.952, 11.195], [13.246, 6.81, 13.074], [3.89, 6.577, 6.307], [10.594, 1.542, 8.543], [3.804, 2.087, 0.506], [14.048, 9.687, 2.541], [3.395, 13.995, 12.891], [1.949, 8.011, 0.061], [9.939, 8.408, 14.15], [7.332, 13.195, 12.933], [4.533, 10.365, 13.626], [12.56, 2.17, 3.931], [6.965, 0.632, 6.053], [10.231, 12.216, 6.353], [11.324, 4.461, 11.135], [12.148, 13.53, 6.063], [9.222, 3.167, 5.03], [2.221, 5.166, 2.406], [7.509, 12.407, 10.764], [1.376, 4.292, 13.136], [9.696, 11.89, 0.021], [2.125, 2.128, 3.612], [12.408, 8.025, 2.52], [3.886, 2.662, 6.231], [7.602, 6.752, 5.395], [12.379, 0.346, 0.655], [9.915, 10.051, 10.663], [11.932, 10.588, 9.652], [5.406, 7.221, 8.005], [2.206, 7.293, 10.924], [11.347, 6.105, 5.036], [10.586, 4.454, 13.379], [5.306, 7.811, 2.528], [5.008, 5.386, 14.122], [1.371, 9.464, 10.902], [13.73, 13.954, 10.674], [8.867, 5.703, 1.975], [4.258, 12.884, 7.766], [0.484, 6.793, 5.827], [9.57, 14.208, 3.113], [9.87, 7.685, 10.932], [2.725, 0.97, 9.76], [4.589, 9.183, 8.926]]}}, "structure_relaxed_by_dft": {"cubic_cell_side_angstrom": 14.537, "positions_angstrom": {"Ge": [[11.303, 2.09, 10.752], [7.931, 4.93, 4.004], [0.003, 2.37, 2.645], [0.845, 14.228, 9.036], [5.127, 12.69, 13.776], [8.849, 2.941, 12.837], [5.521, 3.124, 13.78], [10.453, 4.519, 6.555], [2.153, 2.277, 7.849], [10.579, 9.357, 1.68], [10.282, 7.171, 8.671], [12.77, 7.389, 6.347], [11.135, 10.282, 7.36], [11.953, 0.028, 2.973], [0.129, 9.519, 0.243], [7.613, 7.783, 1.965], [2.446, 10.851, 12.543], [6.539, 13.532, 7.731], [5.291, 10.818, 7.351], [5.436, 6.484, 4.494], [1.106, 6.604, 12.904], [3.016, 4.338, 0.346]], "S": [[9.862, 1.054, 12.129], [12.73, 9.584, 5.939], [9.481, 8.777, 7.349], [12.507, 6.898, 8.501], [12.959, 12.866, 4.092], [13.035, 9.007, 13.318], [5.579, 13.451, 1.306], [2.93, 12.61, 11.235], [8.804, 9.391, 3.033], [0.005, 0.868, 0.979], [11.503, 11.342, 1.194], [1.058, 12.018, 8.584], [7.442, 11.473, 7.538], [3.283, 9.887, 4.463], [9.128, 5.328, 8.183]], "Se": [[13.55, 1.644, 11.355], [0.243, 4.542, 6.214], [5.448, 9.969, 5.162], [1.829, 9.768, 6.053], [9.42, 14.141, 0.805], [7.579, 2.463, 0.223], [0.841, 11.907, 6.37], [0.831, 11.67, 14.113], [12.103, 3.093, 7.514], [4.313, 12.196, 2.607], [0.333, 0.886, 7.065], [1.862, 14.38, 4.323], [5.933, 2.326, 7.369], [7.577, 8.427, 14.232], [14.469, 4.74, 2.208], [7.603, 14.47, 9.61], [5.637, 2.462, 11.509], [2.147, 13.066, 2.408], [5.673, 4.239, 3.656], [1.117, 4.353, 8.426], [7.464, 3.89, 11.132], [13.285, 6.866, 12.842], [3.87, 6.547, 6.315], [10.629, 1.546, 8.541], [3.834, 2.102, 0.553], [14.018, 9.679, 2.542], [3.331, 14.024, 12.904], [1.908, 7.959, 0.137], [9.933, 8.332, 14.146], [7.304, 13.215, 12.948], [4.553, 10.385, 13.568], [12.649, 2.061, 4.011], [6.959, 0.644, 6.079], [10.199, 12.252, 6.361], [11.311, 4.465, 11.123], [12.188, 13.48, 6.064], [9.165, 3.196, 5.046], [2.218, 5.144, 2.462], [7.515, 12.413, 10.779], [1.352, 4.262, 13.188], [9.68, 11.903, 0.027], [2.161, 2.073, 3.615], [12.406, 7.989, 2.445], [3.9, 2.679, 6.249], [7.579, 6.815, 5.392], [12.374, 0.353, 0.645], [10.044, 10.062, 10.682], [12.02, 10.59, 9.577], [5.367, 7.206, 7.995], [2.393, 7.271, 11.015], [11.305, 6.089, 5.009], [10.579, 4.457, 13.37], [5.29, 7.877, 2.523], [4.985, 5.425, 14.114], [1.433, 9.389, 10.929], [13.727, 13.934, 10.703], [8.869, 5.732, 1.975], [4.259, 12.89, 7.829], [0.467, 6.816, 5.734], [9.585, 14.213, 3.129], [10.003, 7.695, 10.953], [2.704, 1.035, 9.783], [4.53, 9.188, 8.907]]}}, "run_times": ["melt and quench on a learned NEP in LAMMPS, and an anneal on PET-MAD-S 1.6, 6 runs (100 atoms): 1,130 to 1,175 s each on 4 vCPUs (AMD EPYC).", "r²SCAN+rVV10 relaxation in VASP, 6 runs (100 atoms): 363 to 591 s each on 16 vCPUs (AMD EPYC, Intel Xeon).", "r²SCAN response to a field in VASP, 4 runs (100 atoms): 977 to 5,032 s each on 16 vCPUs (AMD EPYC, Intel Xeon).", "r²SCAN+rVV10 force constants in VASP, 4 runs (100 atoms): 778 to 1,105 s each on 16 vCPUs (AMD EPYC).", "r²SCAN+rVV10 elastic constants in VASP, 6 runs (100 atoms): 932 to 3,143 s each on 16 vCPUs (AMD EPYC, Intel Xeon).", "HSE06 levels in VASP, 4 runs (100 atoms): 205 to 420 s each on 16 vCPUs (AMD EPYC, Intel Xeon).", "r²SCAN optical spectrum in VASP, 4 runs (100 atoms): 517 to 1,220 s each on 16 vCPUs (AMD EPYC)."]}